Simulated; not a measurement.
{"formula": "LiNb2OTe4Cl10", "space_group": "P1", "property": "orbital make-up of the electronic states", "method": {"name": "r²SCAN+rVV10, with Löwdin's projections of the states", "program": "our DFT code", "known_error": "In our tests on 61 crystals, our DFT code and VASP agreed within 0.05 eV on a centre and 1 point on a share nine times in ten, but another choice of orbitals often changes a share by 10 to 60% of itself, and typically moves a centre by 0.1 eV, or by 0.3 for an early metal's d and 0.7 for a metal's p."}, "notes": ["Our DFT code projects the states on free atoms' orbitals, made orthogonal by Löwdin's method, and our own script averages over energy, so counts and shares are approximate.", "A shell's centre is the mean energy of the middle 80% of its filled states, over all its element's atoms, and its marks are the means around their 10% and 90% points. Its count includes its share of the bonds, so a formally empty shell has one too.", "What a shell has below the lowest energy that is counted, as in the 2s bands of N, O and F, is left out, so its count can be short.", "Energies are from the Fermi level, and states are counted down to −12 eV, or −17 for Te 5s. A shell may have gaps between its marks, so its centre is a mean and needn't be a level. Weight in a distant band can pull a mark far out, and the centre too.", "Densities of states are of both spins, and are converged to about 5%, except beside narrow peaks and in dips. Those at the Fermi level are averaged over about 0.1 eV, so beside a steep edge they take in its tail.", "The rest of the states lies in shells that aren't named, such as most elements' outer s, or in no orbital, as between the atoms. Most metals' empty p shells aren't projected on, so their neighbours' counts and shares take in part of that weight.", "These states are calculated without spin–orbit coupling, which would split Te 5p."], "caution": "The crystal's structure or ground state is in some doubt; see the notes after the results.", "values": {"filled_shells": {"Nb 4d": {"electrons_per_atom": 2.9, "centre_eV": -5.48, "lower_mark_eV": -6.9, "upper_mark_eV": -3.7}, "O 2p": {"electrons_per_atom": 4.7, "centre_eV": -5.84, "lower_mark_eV": -7.6, "upper_mark_eV": -3.4}, "Te 5s": {"electrons_per_atom": 1.9, "centre_eV": -11.59, "lower_mark_eV": -14.1, "upper_mark_eV": -7.4}, "Te 5p": {"electrons_per_atom": 3.7, "centre_eV": -3.15, "lower_mark_eV": -6.1, "upper_mark_eV": -1.1}, "Cl 3p": {"electrons_per_atom": 5.4, "centre_eV": -3.97, "lower_mark_eV": -5.7, "upper_mark_eV": -2.7}}, "states_at_the_fermi_level_per_eV_per_atom": 0.22, "mean_states_per_eV_per_atom_in_ranges_from_the_fermi_level": {"−1.5 to 0 eV": 0.11, "−0.3 to 0 eV": 0.17, "0 to 0.3 eV": 1.1, "0 to 1.5 eV": 0.59}, "shares_at_the_fermi_level_percent": {"Nb 4d": 47, "Te 5p": 35, "Cl 3p": 15, "the rest": 3}, "states_at_the_fermi_level_per_eV_per_atom_of_its_element": {"Nb 4d": 0.94, "O 2p": 0.004, "Te 5s": 0.003, "Te 5p": 0.35, "Cl 3p": 0.061}}, "structure": {"cell": {"a": 6.207, "b": 8.907, "c": 9.21, "alpha": 79.2, "beta": 82.98, "gamma": 72.59}, "sites": [["Li", "1a", -0.1139, 0.057, -0.1329], ["Nb", "1a", 0.0885, 0.404, 0.7941], ["Nb", "1a", 0.1044, 0.6731, 0.064], ["O", "1a", 0.0988, 0.5382, 0.9213], ["Te", "1a", 0.4004, 0.1301, 0.2623], ["Te", "1a", 0.4772, 0.8455, 0.4488], ["Te", "1a", 0.6966, 0.2151, 0.407], ["Te", "1a", 0.7982, 0.9216, 0.578], ["Cl", "1a", 0.0431, 0.2032, 0.6465], ["Cl", "1a", 0.1227, 0.8561, 0.2186], ["Cl", "1a", 0.2333, 0.531, 0.5765], ["Cl", "1a", 0.2423, 0.8383, 0.8587], ["Cl", "1a", 0.4578, 0.2354, 0.8399], ["Cl", "1a", 0.4697, 0.5138, 0.1168], ["Cl", "1a", 0.7174, 0.5564, 0.735], ["Cl", "1a", 0.7326, 0.8376, 1.0045], ["Cl", "1a", 0.9449, 0.2406, 1.002], ["Cl", "1a", 0.9455, 0.5255, 0.2584]], "relaxed_in": "r²SCAN+rVV10", "starting_structure": "a calculated one from the Materials Project"}, "ground_state": {"method": "r²SCAN+rVV10", "program": "our DFT code", "energy_above_hull_meV_per_atom": 28, "magnetic_order": "none"}, "notes_on_the_results": {"notes": ["Within 1.5 eV of the Fermi level the density of states, per eV and atom and averaged over about 0.1 eV, is highest (1.36) at +0.20 eV. It stays above half of that from +0.08 to +0.42 eV. Unaveraged, it is under 0.002, as in a gap or a very light band, from about −1.17 to −0.37 eV.", "The remaining notes are on the crystal's structure and ground state.", "The crystal's relaxation moved far from the starting structure.", "The ground state's Fermi level lies about 0.3 eV above a gap of about 0.8 eV, with 1 electron between them for every 18 atoms.", "Spin–orbit coupling takes the ground state's density of states at the Fermi level from 0.22 to 0.30 per eV per atom."]}, "run_times": {"this_property": ["Our DFT code, r²SCAN+rVV10 single point with density of states (18 atoms, 120 k-points, 704-point k-mesh for the density of states): 7.3 min on 16 vCPUs (Intel Xeon)."]}}